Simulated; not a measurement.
{"formula": "CsHgGa2I8", "space_group": "P-3", "property": "relaxed structure and formation energy", "method": {"name": "r²SCAN+rVV10", "program": "our DFT code"}, "notes": ["A learned potential took the relaxation's first steps, and DFT finished it. No distortion of lower symmetry was looked for, except any that an order of spins or orbitals brings, so the crystal may be unstable against one.", "The values with spin–orbit coupling rest on a further run, with no atom moved and the spins started along c. All the others leave it out. In our tests on six compounds, our DFT code and VASP differed by 0.01 eV per atom on average in the coupling's effect on the formation energy.", "The hull is built from a list of measured and predicted phases of these elements, in the same method. Most of those were relaxed by a learned potential and then loosely by DFT, which in a few left the potential's cell as it was.", "A label such as I1 counts that element's sites, in the structure's order.", "Our list of phases has no other structure of this formula, so none was compared.", "Its gap is called direct or indirect in the zone of the magnetic cell, which is twice as large as the crystal's primitive cell and folds its bands.", "r²SCAN+rVV10 can choose the wrong magnetic order, or give one to a crystal that really has none."], "caution": "Some of these results are doubtful; see the notes after them.", "values": {"formation_energy_eV_per_atom": -0.696, "energy_above_hull_meV_per_atom": 64, "cohesive_energy_eV_per_atom": 2.3, "band_gap_eV": 0.17, "gap_is_direct": false, "least_direct_gap_eV": 0.36, "density_g_per_cm3": 4.94, "volume_Å3_per_atom": 41.72, "magnetic_order": "antiferromagnetic", "kind_of_order_is_decided_in_this_method": false, "net_moment_μB_per_formula_unit": 0.0, "formation_energy_with_spin_orbit_eV_per_atom": -0.681, "band_gap_with_spin_orbit_eV": 0.15, "dimensions_of_bonding": 3, "is_polar": false, "nearest_neighbours_Å": {"Ga–I": 2.55, "Hg–I": 3.22, "Cs–I": 4.24}, "neighbours": {"Cs": "12 I (6 at 4.24 and 6 at 4.25 Å) [CsI₁₂ cuboctahedron]", "Hg": "6 I at 3.22 Å [HgI₆ octahedron, angles 87 to 93°]", "Ga": "4 I (1 at 2.55 and 3 at 2.57 Å) [GaI₄ tetrahedron]", "I1": "1 Ga at 2.55 Å and 3 Cs at 4.25 Å", "I2": "1 Ga at 2.57 Å, 1 Hg at 3.22 Å (Ga–I–Hg 122°) and 1 Cs at 4.24 Å"}, "lowest_mixture_of_other_formulas": [{"formula": "CsGaI4", "space_group": "P2_1/c", "share_of_atoms": 0.5, "formation_energy_eV_per_atom": -1.044, "structure_is_by_analogy": true}, {"formula": "HgGaI4", "space_group": "P-1", "share_of_atoms": 0.5, "formation_energy_eV_per_atom": -0.475, "structure_is_by_analogy": true}], "energy_above_that_mixture_meV_per_atom": 64}, "structure": {"cell": {"a": 7.355, "c": 10.684}, "sites": [["Cs", "1a", 0, 0, 0], ["Hg", "1b", 0, 0, 0.5], ["Ga", "2d", "1/3", "2/3", 0.2395], ["I", "2d", "1/3", "2/3", 0.0005], ["I", "6g", -0.0059, 0.3446, 0.3161]], "relaxed_in": "r²SCAN+rVV10", "before_relaxation": {"source": "a calculated one from the Alexandria database", "space_group": "P-3", "cell": {"a": 7.649, "c": 11.194}, "sites": [["Cs", "1a", 0, 0, 0], ["Hg", "1b", 0, 0, 0.5], ["Ga", "2d", "1/3", "2/3", 0.2383], ["I", "2d", "1/3", "2/3", 0.0073], ["I", "6g", 0.0113, 0.3437, 0.3121]]}}, "notes_on_the_results": {"notes": ["Its opposed spins lie so far apart that its lead over parallel ones probably comes from another filling of the orbitals, and not from their coupling, so the kind of order isn't decided.", "Through its 6 I, Hg shares corners with 6 Ga. Through its 4 I, Ga shares corners with 3 Hg. That count leaves out Cs.", "The formation energy is relative to bcc Cs, solid Hg, α-Ga and solid I₂.", "Spin–orbit coupling changes the gap by at most a third, and on average narrows the direct gaps by under a third of the least one, so the bands are taken not to be inverted by it. Its band edges weren't searched for again with spin–orbit coupling, so its gap with that may be too wide.", "In r²SCAN+rVV10, a gap as narrow as this crystal's is often half the real one, or less."], "on_the_method": {"known_error": "On compounds with a large volume per atom in our tests, it missed measured formation enthalpies by 0.06 eV per atom and volumes by 1.7% on average. Its competing phases and elements may have used any of our builds. Put on one zero, their energies agreed within 0.13 meV per atom in nine of ten, but about one magnetic run in fifty ended in another state."}}, "run_times": {"relaxation_and_ground_state": ["The learned potential PET-MAD, first guess at the structure, which DFT may not use (12 atoms): 13 s on 4 vCPUs (AMD EPYC).", "Our DFT code, r²SCAN+rVV10 single point, 2 runs (12 atoms): 13 s (48 k-points, light settings) and 34 s (18 k-points, spin-polarised) on 4 vCPUs (Intel Xeon).", "Our DFT code, r²SCAN+rVV10 single point, 5 runs (spin-polarised, light settings): from 10 s (12 atoms, 48 k-points) to 61 s (24 atoms, 32 k-points) on 16 vCPUs (Intel Xeon), summing to 2.0 min.", "Our DFT code, r²SCAN+rVV10 relaxation, 3 runs (spin-polarised): from 37 s (12 atoms, 192 k-points, 2 steps) to 2.1 min (24 atoms, 96 k-points, 4 steps) on 16 vCPUs (Intel Xeon), summing to 3.4 min.", "Our DFT code, r²SCAN+rVV10 single point with band energies, 4 runs (24 atoms, spin-polarised): from 94 s (96 k-points, bands at 19 k-points) to 2.4 min (96 k-points, bands at 42 k-points) on 16 vCPUs (Intel Xeon), summing to 7.8 min.", "Our DFT code, r²SCAN+rVV10+SOC single point with band energies (24 atoms, 12 k-points, bands at 9 k-points): 2.3 min on 16 vCPUs (Intel Xeon).", "Together these used 4.2 vCPU-hours."]}}